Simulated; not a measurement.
{"formula": "FeRh2", "space_group": "Cmmm", "property": "magnetic ground state among collinear orders", "method": {"name": "r²SCAN", "program": "dft", "known_error": "On metals of V to Ni other than oxides and halides in our tests, it told rightly whether a magnet has a net moment or is an antiferromagnet in 82 of 96, made strong magnets' net moments 14% too large on average, and gave moments to 13 of 22 that have no magnetic order. Its competing phases and elements may have used any of our builds. Put on one zero, their energies agreed within 0.13 meV per atom in nine of ten, but about one magnetic run in fifty ended in another state."}, "notes": ["The moments are spins alone, and a site's is that within a sphere whose radius is about 0.4 of its atom's shortest bond.", "A label such as Rh3 counts that element's sites, in the structure's order.", "r²SCAN puts the magnetic metals Cr, Fe and Co too low in energy beside many of their compounds, so one that has been made can seem unstable, most of all where that element is among its competing phases.", "Plain r²SCAN's moments in the antiferromagnetic metals that we tested were about right where the measured ones are large, but 1 to 2 μB too high where those are about 2 μB or less. Plain r²SCAN also gives moments, small or large, to many metals that have no magnetic order."], "caution": "Some of these results are doubtful; see the notes after them.", "structure": {"cell": {"a": 3.804, "b": 11.499, "c": 3.674}, "sites": [["Fe", "4i", 0, 0.3372, 0], ["Rh", "2a", 0, 0, 0], ["Rh", "2c", 0.5, 0, 0.5], ["Rh", "4j", 0, 0.1672, 0.5]], "relaxed_in": "r²SCAN", "starting_structure": "a calculated one from the Alexandria database"}, "values": {"magnetic_order": "antiferromagnetic", "kind_of_order_is_decided_in_this_method": true, "net_moment_μB_per_formula_unit": 0.0, "site_moments_μB": {"Fe": [3.3, -3.3], "Rh3": [0.43, -0.43]}, "list_of_orders": [{"order": "the ground state's order (spins opposed in none of the Fe–Fe pairs at 2.76 Å, none at 3.67 Å and all at 3.75 Å)", "energy_meV_per_magnetic_atom": -20}, {"order": "parallel spins", "energy_meV_per_magnetic_atom": 0}, {"order": "spins opposed in half of the Fe–Fe pairs at 2.76 Å, none at 3.67 Å and none at 3.75 Å", "energy_meV_per_magnetic_atom": 7.6}, {"order": "spins opposed in half of the Fe–Fe pairs at 2.76 Å, none at 3.67 Å and all at 3.75 Å", "energy_meV_per_magnetic_atom": 9.6}, {"order": "spins opposed in all of the Fe–Fe pairs at 2.76 Å, all at 3.67 Å and all at 3.75 Å", "energy_meV_per_magnetic_atom": 42}]}, "ground_state": {"method": "r²SCAN", "program": "dft", "energy_above_hull_meV_per_atom": 60}, "notes_on_the_results": {"notes": ["By their coarse meshes of k-points, the list's energies can be several meV off.", "Spins are parallel out to 3.67 Å, and opposed in all of the Fe–Fe pairs at 3.74 Å and in none at 3.80 Å. The spins form (010) layers 2.0 to 3.7 Å apart, two up and two down.", "This is the lowest state found from 14 collinear starts. The list's distances and energies, per Fe, are from rougher runs with fewer k-points, on the structure relaxed from parallel spins. With the two compared states relaxed and with the full k-points, this state lies 22 meV per Fe below parallel spins. The list leaves out further states, from +29 up."]}}